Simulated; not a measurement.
{"film": "amorphous In–Ga oxide (In:Ga = 3:1)", "defect": "an oxygen vacancy", "method": "Plane-wave PAW DFT in VASP 6.6.1, with the potentials In_d, Ga_d_GW, Zn, O and H, at 450 eV, in a periodic amorphous cell of about 72 metal atoms, made self-consistent at the one k-point (¼, ¼, ¼). Each run begins with a rough one in PBEsol, which in a charged cell gives a BRMIX warning, as it starts from neutral atoms. Every run is a single point at a structure that r²SCAN relaxed in our DFT code, in a cell that a learned potential had quenched. A defect's structure is a minimum from a search about one site. It needn't be the lowest there, nor its charge the stable one. The cell has one defect for about 100 O, and a uniform background cancels any charge. Its O are matched to the perfect film's by the least movement, which also names any vacant site, and a distance from the defect is from the nearest of that site and its H. r²SCAN and LAK are meta-GGAs, and HSE06 is a screened hybrid. A shift is a core electron's binding energy, as XPS sees it, less its element's mean in the perfect cell. An initial-state shift has no hole, and is that of the depth of r²SCAN's 1s level, for the metals too. A shift with the hole comes from the cost in total energy of taking an electron from one atom's O 1s, In 3d, Ga 2p or Zn 2p shell and out of the cell, while the valence electrons relax, without spin, and the atoms and the other core electrons are held. That cost less the 1s level's depth is set against its mean over eight O, or two atoms of that metal, drawn at random from the perfect cell, and the difference is added to the initial-state shift. A defect's cell is aligned with the perfect one on the levels of the half of the atoms that lie furthest from the defect. The atoms described are any hydroxyl's O, the nearest metal to any H on metal and, where electrons are trapped, the nearby metal or pair of metals whose spheres gain most s electrons in r²SCAN. Beside an H, those must also match the metals that hold the electrons in our DFT code. If that leaves no O or no metal, the most changed one is added, which is that within 4 Å whose 1s level the defect moves most, up or down. In, Ga and Zn count as bonded to O within 2.65, 2.35 and 2.5 Å, and to H within 2.45, 2.2 and 2.25, and H to O within 1.3.", "film's_making": "The film is modelled by 8 cubic, periodic and stoichiometric cells of 180 atoms, with no surface and no hydrogen of their own. A learned potential cooled each from a melt, at 10 K/ps from 1,900 to 700 K, at no pressure. r²SCAN relaxed the cells to zero pressure, though a cube keeps a shear stress of about 1 GPa, and aged them: it put a vacancy (neutral, and +2) or a proton at each O, or a hydride beside each metal atom, relaxed, undid that and relaxed again, and kept any form that was over 0.04 eV lower with no O–O or metal–metal bond. A wider search can still find lower ones. A sputtered or ALD film isn't made so, and its structure may differ.", "known_errors": "An initial-state shift can have the wrong sign beside a defect: in our first 450 or so defects, r²SCAN's hole added 0.4 to 1.0 eV at a hydroxyl, and took 0.3 to 1.0 eV from a metal with trapped electrons, 0.2 ± 0.1 from a hydride's metal and 0.1 ± 0.2 from an O beside a vacancy. Beside a charged defect that was alone, with no free carriers, the shifts would be roughly 0.2 eV higher for each positive charge and lower for each negative one, which can be 100% of them, and that isn't added. The few drawn atoms leave the zero of the shifts with a hole unsure by about 0.04 eV, or 8% of a shift of 0.5 eV. In five defects' cells, a cutoff of 600 eV or four k-points moved r²SCAN's shifts by at most 0.01 eV, or 2% of their mean size. Between gases, such shifts were within about 5% of those of PySCF with all electrons, though each metal had only two or three gases. No larger cell was tried, and no second code has repeated a film.", "lab_check": "Against hydroxyls' measured O 1s shifts in eight crystalline hydroxides and oxyhydroxides, r²SCAN's were 14% (0.16 eV) off on average, mostly too small, which passes our bar of 25%. LAK's and HSE06's were 12% off. In amorphous InGaZnO₄, ZnGa₂O₄ and ZnAl₂O₄, seven separations of O 1s from a metal's line, less the same in that metal's own oxide, were 92% (0.23 eV) off in r²SCAN, which misses that bar, though the sources themselves scatter by 0.1 to 0.3 eV. The shifts of metal–metal bonds in GaSe and InSe had the right sign and were 33% too small, but are too few for a test. No shift at a vacancy or a hydride was checked.", "series": "XPS shifts: oxygen vacancies in amorphous In–Ga oxide (In:Ga = 3:1)", "cell": {"name": "cell 3, site 142", "atoms_with_no_defect": "In54 Ga18 O108", "side_Å": 13.35, "film's_density_g/cm³": 6.51}, "charge": "0", "metals_about_the_vacant_site_in_the_perfect_film": "InGa2", "atoms_within_4_Å_of_the_defect_or_described_below,_by_their_numbers_in_this_cell,_xyz_in_Å": "the vacant site: 0.00 0.00 0.00; Ga 70: -0.45 0.92 1.23; Ga 56: 1.73 0.77 -0.13; In 19: -1.57 0.41 -1.25; O 168: 1.29 1.22 1.91; O 98: -0.72 -1.30 -2.42; O 150: -1.38 -0.05 2.53; O 178: 2.19 0.08 -1.95; O 80: -0.21 1.67 -2.46; O 169: 1.60 2.52 -0.57; O 110: -2.88 -0.99 -0.30; O 139: 3.14 -0.32 0.44; Ga 63: -0.13 -2.82 -1.48; In 49: -2.22 -1.79 1.46; O 92: -0.97 2.68 1.57; O 137: -2.88 1.82 -0.31; O 148: -1.31 -3.19 -0.15; O 104: 1.57 -2.94 -0.92; In 52: 0.73 -0.07 -3.42; In 13: 3.20 -1.69 -1.26", "atoms": [{"line": "O 1s of atom 168", "is": "the most changed O within 4 Å", "neighbours_(and_how_many_O_each_metal_has)": "Ga at 1.90 Å (3 O), Ga at 2.14 Å (4 O), In at 2.19 Å (6 O), In at 2.37 Å (6 O)", "from_the_defect_Å": 2.61, "in_the_perfect_film": "Ga at 1.82 Å (4 O), In at 2.13 Å (6 O), In at 2.28 Å (6 O)", "moved_from_there_Å": 0.15, "initial-state_shift_in_r²SCAN_eV": 0.2, "of_which_the_change_from_the_perfect_film_eV": 0.3, "shift_with_the_hole_eV": {"r²SCAN": -0.03, "LAK": -0.06, "HSE06": -0.05}}, {"line": "Ga 2p of atom 70", "is": "a metal with a share of the trapped electrons", "neighbours": "O at 1.87, 1.87 and 1.90 Å; nearest metal Ga at 2.58 Å", "from_the_defect_Å": 1.6, "in_the_perfect_film": "O at 1.82, 1.82, 1.83 and 1.84 Å; nearest metal Ga at 2.80 Å", "moved_from_there_Å": 0.31, "s_electrons_gained_in_r²SCAN": 0.08, "initial-state_shift_in_r²SCAN_eV": 0.3, "of_which_the_change_from_the_perfect_film_eV": 0.29, "shift_with_the_hole_eV": {"r²SCAN": -0.24, "LAK": -0.26, "HSE06": -0.28}}], "other_atoms_within_4_Å": {"columns": "the atom (and its neighbours), its distance from the defect in Å, its initial-state shift in r²SCAN, and the change in that from the perfect film, in eV", "rows": ["Ga 56 (4 O) 1.90 0.71 0.39", "In 19 (5 O, was 6 O) 2.04 -0.26 0.26", "O 98 (In3Ga) 2.84 0.20 -0.22", "O 150 (In3Ga) 2.88 0.55 -0.17", "O 178 (In3Ga) 2.93 0.36 -0.09", "O 80 (In3Ga) 2.98 -0.14 0.12", "O 169 (InGa2) 3.04 -0.16 -0.03", "O 110 (In3) 3.06 -0.70 -0.01", "O 139 (InGa2) 3.18 0.43 0.01", "Ga 63 (4 O) 3.19 -0.28 -0.07", "In 49 (6 O) 3.21 0.21 -0.05", "O 92 (In2Ga) 3.25 0.03 -0.07", "O 137 (In3) 3.42 -0.62 -0.14", "O 148 (InGa2) 3.45 -0.30 -0.01", "O 104 (In2Ga) 3.46 -0.12 -0.03", "In 52 (5 O) 3.49 -0.49 -0.14", "In 13 (6 O) 3.84 -0.08 -0.05"]}, "initial-state_shifts_in_r²SCAN_of_the_cell's_107_O": {"mean_change_from_the_perfect_film_of_the_12_within_4_Å_eV": -0.03, "greatest_eV": {"here": 0.88, "at_the_same_sites_in_the_perfect_film": 0.73}, "number_over_+0.8_eV": {"here": 1, "at_the_same_sites_in_the_perfect_film": 0}}, "mean_seconds_for_one_hole_on_16_vCPUs,_with_the_last_two_starting_from_r²SCAN's_orbitals": {"the start in PBEsol": 294, "r²SCAN": 439, "LAK": 614, "HSE06": 2678}, "run_times": ["r²SCAN ground state, with core levels and field gradients, in VASP, 2 runs (179 to 180 atoms): 500 to 660 s each on 16 vCPUs (AMD EPYC, Intel Xeon).", "single points with a core hole in r²SCAN, then LAK, then HSE06, in VASP, 2 runs (179 atoms): 3,317 to 4,738 s each on 16 vCPUs (AMD EPYC, Intel Xeon).", "LAK ground state, with core levels and field gradients, in VASP (179 atoms): 813 s on 16 vCPUs (AMD EPYC).", "HSE06 ground state, with core levels and field gradients, in VASP (179 atoms): 3,130 s on 16 vCPUs (Intel Xeon)."]}